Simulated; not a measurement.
{"film": "amorphous In–Ga–Zn oxide (In:Ga:Zn = 3:2:1)", "defect": "one H in an oxygen vacancy", "method": "Plane-wave PAW DFT in VASP 6.6.1, with the potentials In_d, Ga_d_GW, Zn, O and H, at 450 eV, in a periodic amorphous cell of about 72 metal atoms, made self-consistent at the one k-point (¼, ¼, ¼). Each run begins with a rough one in PBEsol, which in a charged cell gives a BRMIX warning, as it starts from neutral atoms. Every run is a single point at a structure that r²SCAN relaxed in our DFT code, in a cell that a learned potential had quenched. A defect's structure is a minimum from a search about one site. It needn't be the lowest there, nor its charge the stable one. The cell has one defect for about 100 O, and a uniform background cancels any charge. Its O are matched to the perfect film's by the least movement, which also names any vacant site, and a distance from the defect is from the nearest of that site and its H. r²SCAN and LAK are meta-GGAs, and HSE06 is a screened hybrid. A quadrupole coupling, as NMR sees it, is C_Q = eQV_zz/h, where V_zz is the largest principal value in size of the electric field gradient at the nucleus, with the atoms at rest and no spin. η is that tensor's asymmetry, from 0 to 1, and near 1 the sign of C_Q means little. Q is 2.85783 for ²H, −25.58 for ¹⁷O, 772 for ¹¹⁵In, 107 for ⁷¹Ga and 122 for ⁶⁷Zn, in mb (Pyykkö, Mol. Phys. 116, 1328, 2018), the last good to 8%. The cores are frozen, so their polarisation is left out. The atoms described are any H, any hydroxyl's O, the nearest metal to any H on metal and, where electrons are trapped, the nearby metal or pair of metals whose spheres gain most s electrons in r²SCAN. Beside an H, those must also match the metals that hold the electrons in our DFT code. If that leaves no O or no metal, the most changed one is added, which is that within 4 Å whose 1s level the defect moves most, up or down. In, Ga and Zn count as bonded to O within 2.65, 2.35 and 2.5 Å, and to H within 2.45, 2.2 and 2.25, and H to O within 1.3.", "film's_making": "The film is modelled by 8 cubic, periodic and stoichiometric cells of 174 atoms, with no surface and no hydrogen of their own. A learned potential cooled each from a melt, at 10 K/ps from 1,900 to 700 K, at no pressure. r²SCAN relaxed the cells to zero pressure, though a cube keeps a shear stress of about 1 GPa, and aged them: it put a vacancy (neutral, and +2) or a proton at each O, or a hydride beside each metal atom, relaxed, undid that and relaxed again, and kept any form that was over 0.04 eV lower with no O–O or metal–metal bond. A wider search can still find lower ones. A sputtered or ALD film isn't made so, and its structure may differ.", "known_errors": "Against PySCF's r²SCAN with all electrons in 11 small molecules, the gradients at In, Ga and Zn were on average 10 to 12% too small with the usual potentials, and 2 to 4% with semicore ones, which free the next s and p shells. With either they were about 4% too small at O, and 3% too large at H. In four cells of amorphous InGaZnO₄, semicore potentials raised In's by 10%, Ga's by 9% and Zn's by 4%. No value here is corrected for that. In five defects' cells with the usual potentials, a cutoff of 600 eV or four k-points moved an element's in r²SCAN by under 1% on average. No larger cell was tried, and no second code has repeated a film.", "lab_check": "Against seven measured couplings of Zn, Ga and O in crystalline oxides and hydroxides, r²SCAN's median miss was 20%, which misses our bar of 15%, LAK's 20% and HSE06's 18%. r²SCAN's were 20 to 26% too small at three Ga, 43% at the one Zn, and up to 17% too large at three O. With semicore potentials, which we tried afterwards, its median miss was 18%. We found none at In or H, or in a film.", "series": "Quadrupole couplings: single H atoms in oxygen vacancies in amorphous In–Ga–Zn oxide (In:Ga:Zn = 3:2:1)", "cell": {"name": "cell 5, site 117", "atoms_with_no_defect": "In36 Ga24 Zn12 O102", "side_Å": 12.98, "film's_density_g/cm³": 6.15}, "charge": "−1", "hydrogen_is": "H on metal", "metals_about_the_vacant_site_in_the_perfect_film": "In2GaZn", "atoms_within_4_Å_of_the_defect_or_described_below,_by_their_numbers_in_this_cell,_xyz_in_Å": "the vacant site: -0.21 0.33 0.55; H 173: 0.00 0.00 0.00; Ga 47: -0.86 -1.38 0.13; Zn 70: -1.65 1.44 -0.52; O 101: -0.34 2.55 0.54; In 35: 1.55 1.67 0.82; In 0: -0.81 -0.40 2.79; O 83: -1.99 -0.25 -1.43; O 113: 0.18 -1.91 1.63; O 85: -2.29 -1.01 1.39; O 105: 0.63 0.66 -2.66; O 76: 0.96 0.54 3.10; O 147: 2.78 0.05 0.88; O 172: 1.27 -2.26 -1.78; Ga 43: -1.00 -0.14 -3.03; O 91: -1.31 -2.93 -0.72; Ga 37: 1.87 -0.72 -2.62; O 171: -3.16 1.90 0.66; O 102: -2.37 1.15 3.13; In 34: -2.10 3.01 2.07; O 133: -1.50 2.69 -2.06; Ga 45: -3.68 0.32 1.95; O 145: 2.62 2.64 -0.73; O 162: 1.96 2.95 2.54; Zn 62: 0.38 2.68 -2.92; In 5: 2.90 -0.44 2.95", "about_this_form": ["A wider search in r²SCAN has since found a lower form at this site and charge.", "In r²SCAN this form's highest filled level lies over the conduction edge or within 0.3 eV of it, so in a larger cell the band may take its electrons.", "Its H is bonded as at charge +1, and metals nearby trap the two further electrons. Except in Ga-rich films with no In, such forms nearly always lie over their site's form at +1 in HSE06, even with the Fermi level at the conduction edge."], "nuclei": [{"nucleus": "²H of atom 173", "is": "an H on metal", "neighbours_(and_how_many_O_each_metal_has)": "Ga at 1.63 Å (4 O), Zn at 2.25 Å (4 O), In at 2.42 Å (5 O); nearest O at 2.46 and 2.52 Å", "C_Q_MHz": {"r²SCAN": 0.062, "LAK": 0.065, "HSE06": 0.063}, "η": {"r²SCAN": 0.11, "LAK": 0.11, "HSE06": 0.11}}, {"nucleus": "¹⁷O of atom 113", "is": "the most changed O within 4 Å", "neighbours_(and_how_many_O_each_metal_has)": "Ga at 1.91 Å (4 O), In at 2.05 Å (5 O), In at 2.14 Å (5 O)", "from_the_defect_Å": 2.52, "in_the_perfect_film": "Ga at 2.02 Å (5 O), In at 2.09 Å (5 O), In at 2.12 Å (4 O), In at 2.35 Å (6 O)", "moved_from_there_Å": 0.09, "in_the_perfect_film_in_r²SCAN": {"C_Q_MHz": 3.13, "η": 0.97}, "C_Q_MHz": {"r²SCAN": 3.5, "LAK": 3.21, "HSE06": 3.68}, "η": {"r²SCAN": 0.44, "LAK": 0.42, "HSE06": 0.48}}, {"nucleus": "⁷¹Ga of atom 47", "is": "the nearest metal to an H on metal", "neighbours": "O at 1.83, 1.91, 1.94 and 2.23 Å; H at 1.63 Å; nearest metal In at 2.84 Å", "from_the_defect_Å": 1.63, "in_the_perfect_film": "O at 1.83, 1.90, 1.94, 2.02 and 2.08 Å; nearest metal In at 2.80 Å", "moved_from_there_Å": 0.09, "in_the_perfect_film_in_r²SCAN": {"C_Q_MHz": -28.6, "η": 0.32}, "C_Q_MHz": {"r²SCAN": -24.1, "LAK": -24.4, "HSE06": -24.8}, "η": {"r²SCAN": 0.63, "LAK": 0.61, "HSE06": 0.63}}, {"nucleus": "¹¹⁵In of atom 5", "is": "a metal with a share of the trapped electrons", "neighbours": "O at 2.08, 2.13 and 2.18 Å; nearest metal In at 2.95 Å", "from_the_defect_Å": 4.0, "in_the_perfect_film": "O at 2.04, 2.08, 2.10 and 2.12 Å; nearest metal In at 3.15 Å", "moved_from_there_Å": 1.26, "s_electrons_gained_in_r²SCAN": 0.17, "in_the_perfect_film_in_r²SCAN": {"C_Q_MHz": -241, "η": 0.89}, "C_Q_MHz": {"r²SCAN": -204, "LAK": -188, "HSE06": -207}, "η": {"r²SCAN": 0.63, "LAK": 0.85, "HSE06": 0.78}}], "other_atoms_within_4_Å": {"columns": "the atom (and its neighbours), its distance from the defect in Å, C_Q in MHz in the perfect film in r²SCAN, the same here in r²SCAN, LAK and HSE06, and η here in r²SCAN", "rows": ["Zn 70 (4 O and 1 H, was 5 O) 2.11 -12.2 18.8 19.1 19.0 0.75", "O 101 (In3Zn, was In3Zn2) 2.22 -2.88 -3.30 -3.07 -3.50 0.43", "In 35 (5 O and 1 H, was 5 O) 2.22 223 -288 -289 -309 0.38", "In 0 (5 O, was 6 O) 2.43 -209 195 194 207 0.94", "O 83 (InGa2Zn) 2.46 2.83 -2.25 -2.18 -2.35 0.78", "O 85 (In2Ga2) 2.62 -2.22 -2.00 -1.92 -2.07 0.29", "O 105 (Ga2Zn) 2.81 5.71 5.98 5.60 6.14 0.24", "O 76 (In4, was In3) 2.81 5.29 3.42 3.10 3.62 0.67", "O 147 (In3) 2.91 4.70 5.39 4.94 5.73 0.56", "O 172 (InGa2) 3.15 -3.88 4.27 4.01 4.46 0.95", "Ga 43 (4 O) 3.19 7.2 5.8 5.8 6.2 0.90", "O 91 (Ga2Zn) 3.29 5.74 5.58 5.25 5.79 0.12", "Ga 37 (4 O) 3.31 15.1 16.0 16.1 16.8 0.31", "O 171 (In2GaZn) 3.35 -1.95 1.57 1.41 1.69 0.70", "O 102 (In2GaZn) 3.47 2.80 2.39 2.29 2.46 0.33", "In 34 (6 O) 3.62 283 265 262 276 0.56", "O 133 (In2Zn2) 3.71 -1.81 -1.72 -1.62 -1.81 0.54", "Ga 45 (6 O) 3.74 16.0 14.6 14.8 15.0 0.78", "O 145 (In2Ga) 3.79 4.34 4.31 3.92 4.55 0.66", "O 162 (In2GaZn) 3.94 -3.89 -4.31 -4.16 -4.42 0.36", "Zn 62 (4 O) 3.99 22.8 22.6 23.0 22.9 0.10"]}, "run_times": ["r²SCAN ground state, with core levels and field gradients, in VASP, 2 runs (174 atoms): 596 to 697 s each on 16 vCPUs (AMD EPYC, Intel Xeon).", "LAK ground state, with core levels and field gradients, in VASP (174 atoms): 1,005 s on 16 vCPUs (AMD EPYC).", "HSE06 ground state, with core levels and field gradients, in VASP (174 atoms): 4,202 s on 16 vCPUs (AMD EPYC)."]}